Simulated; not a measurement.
{"property": "core-level binding energies and their shifts (XPS)", "surface": "amorphous Al₂O₃ with 7.2 OH per nm²", "species": "MoF6 (molybdenum hexafluoride), after a reaction on the surface. It is split into F5MoO (with O from the slab, with no bond to the surface) and F (bonded to the surface's Al). Within the adsorbate 1 Mo–F bond opened. Within the slab 1 Al–O and 1 O–H bonds opened and 1 O–H bond formed.", "structure_from": "r²SCAN+rVV10 in our DFT code relaxed it, after a search with a learned potential. That search was for the whole adsorbate and met this product on the way, so other products may lie lower, and the barrier to it wasn't calculated.", "series": ["Core levels of the products of the adsorption of compounds of Mo on amorphous Al₂O₃ with 7.2 OH per nm², changing the ligands", "Core levels of the products of the adsorption of the compounds MF6 on amorphous Al₂O₃ with 7.2 OH per nm², changing the central atom M", "Core levels of the products of the adsorption of MoF6 on hydroxylated amorphous oxides, changing the oxide"], "slab": "The slab was cut from a glass that the learned potential PET-MAD-S 1.6 quenched from the melt, and that r²SCAN+rVV10 relaxed to zero stress. Its lower part is held, and carries three split water molecules. That potential placed the water, and annealed the slab, and r²SCAN+rVV10 then chose among several forms. Here its cell has 36 Al, 61 O, 14 H, Mo and 6 F in all, on 1.11 nm², which makes 0.90 of the added species per nm². This is one patch of 1.1 nm² of one glass, whose sites differ from each other and from other patches'. The clean face is metastable, as a rearranged form of a slab of 111 atoms lies about 1.0 eV lower in r²SCAN+rVV10.", "definition": "A binding energy is the energy that takes one electron out of that atom's core shell, with the other electrons relaxed and the nuclei held, as in the main line of an X-ray photoelectron spectrum (XPS). It counts from the clean face's vacuum level, with the substrate's own lines held where they are on the clean face, as spectra are aligned in practice. A measured spectrum counts from the sample's Fermi level, and so lies several eV lower, so it's the distances between the lines here, the substrate's included, that compare with one. A shift is this line less the other, so that a positive one is a higher binding energy. Its initial-state part is the change in the depth of the shell's Kohn–Sham level without a hole, and its final-state part is the rest, which is negative where the hole is better screened. Satellites, multiplets and vibrations are left out.", "method": "Plane-wave PAW DFT in VASP 6.6.1, in r²SCAN, HSE06 and PBEsol, all on that one structure, with a cutoff of 450 eV, real-space projectors, Gaussian smearing of 0.05 eV, the Γ point, and the Coulomb kernel cut off across the vacuum. The PAW files are Al_GW, O, H, Mo_sv and F. Each energy is the difference of two self-consistent total energies, with and without the hole (ΔSCF). The hole is spherical and has no spin, and the rest of the core is frozen. The runs have no spin. The electron leaves the slab. Our own classical correction turns the thin slab, with a hole in every cell, into a thick solid with one hole. It treats the hole as a charge in a layered dielectric (after Komsa and Pasquarello, Phys. Rev. Lett. 110, 095505, 2013), whose permittivity is the slab's own answer to a field in r²SCAN. With a hole the bands' fillings are held, with few or no empty bands, so VASP's warnings of too few bands and of their order are expected. The energy is minimised until a step gains under 3 meV, or for at most 16 steps (twice, if those still gain over 30), in PBEsol from the ground state's orbitals, and then in each other functional from the last one's. That aims at the state which grows out of the ground state, though where the hole pulls an empty level down, electrons can drift into it. Charges are Bader's, from critic2, and count the hole's own. They're only a rough guide to a shift, since a hole makes its atom's basin swell, and the border between two atoms of one element moves easily. So a species' gain of Bader electrons overstates what the hole draws from the slab, most of all where its atom is bonded to the surface. A bond here is a distance within about 0.4 Å of the sum of two covalent radii.", "scale": "", "known_errors": "Our lab check was on OH, water and small molecules on oxides, half of them on TiO₂. r²SCAN missed 14 measured shifts between two lines of one element in one sample by 0.30 eV on average, or 11% of their mean size (HSE06 by 0.31 eV and PBEsol by 0.29 eV), and by 1.1 at most, and had the right sign in 14 of the 14 of 0.2 eV or more. It missed 4 distances between lines of unlike elements by 0.34 eV on average, or 0.16% (HSE06 by 0.26 eV and PBEsol by 0.53 eV), and by 0.5 at most. That met our own marks. It had no case like this one, with such a species on this sort of substrate, so these values' errors may be larger. A transition metal's own line in a compound is less sure: r²SCAN missed 6 measured shifts of Ti, Cr, Fe and Co between gases by 0.45 eV on average, or 18% (HSE06 by 0.30 eV). The scale of Mo and Al is set in a metallic crystal, and carries over to other materials less well. On such scales r²SCAN's binding energies of gases were off from measurements by -0.1 to +0.1 eV for Sn, -1.2 to -0.3 eV for Ti, -1.1 to -0.3 eV for Cr, +0.3 to +0.4 eV for Fe and +0.2 to +0.9 eV for Co (at most 0.3%), and no other element was tested. A distance between such a line and another element's has that error too, and shifts between like compounds should be surer. On the molecules by which we chose the PAW files, r²SCAN's shifts differed on average from those of all-electron PySCF, whose whole core relaxes, by 0.17 eV for Mo (3%; 4 molecules; 0.04 eV in the final-state part alone), 0.03 eV for F (3%; 8 molecules; 0.01 eV in the final-state part alone), 0.15 eV for Al (6%; 6 molecules; 0.09 eV in the final-state part alone) and 0.03 eV for O (2%; 8 molecules; 0.05 eV in the final-state part alone). In tests on a few insulators and semiconductors, a line moved by 0.03 eV on average and 0.16 at most with the holes twice as far apart, at the same coverage (21 holes, in PBEsol); by 0.03 eV on average and 0.10 at most with a thicker slab (9 holes, in PBEsol); by 0.01 eV on average and 0.08 at most with a finer k-mesh (15 holes, in PBEsol); by 0.03 eV on average and 0.13 at most with a cutoff of 600 eV and exact projectors (9 holes, in r²SCAN). Between our thin slabs of one compound, the distance of the substrate's own lines from each other varies by up to about 0.4 eV (0.7 in SrTiO₃). No shift of a surface species from a free molecule was checked against measurements, and such a one also has the error of the face's vacuum level. The lines are for this coverage, and include the field of the species in the other cells. In three PBEsol tests outside metals, a quarter of the coverage moved a line by 0.14 to 0.37 eV, or 14 to 27% of the species' change to the vacuum level. A line also depends on its structure: bonds 0.02 Å shorter moved one molecule's Hf 4f by 0.22 eV.", "doubts_on_the_structure": ["Its slab is in a rearranged form, 0.1 eV below that of the clean face whose lines are given here."], "not_calculated": "The lines of 3 further sorts of atom in or beside the species.", "substrate": {"about": "Its own lines are of a hole on one atom near the clean slab's middle, which is only 5 Å under its outermost atoms, moved by their initial-state shifts to the mean of that element's atoms there.", "binding_energy_eV": {"Al 2p3/2": {"r²SCAN": 79.2, "HSE06": 79.16, "PBEsol": 78.93}, "O 1s": {"r²SCAN": 536.03, "HSE06": 535.99, "PBEsol": 536.04}}, "standard_deviation_of_those_atoms'_levels_in_r²SCAN_eV": {"Al": 0.38, "O": 0.44}, "electronic_permittivity_in_the_slab's_middle_in_r²SCAN": 2.8, "change_of_the_vacuum_level_from_the_clean_face's_in_r²SCAN_eV": 0.66}, "lines": [{"line": "Mo 3d5/2", "atom": "Mo1", "which_is": "Mo in F5Mo, bonded to 5 F, and to O of the surface", "atoms_like_it_with_itself": 1, "bond_lengths_ang": {"F": [1.84, 1.85, 1.87, 1.94, 2.11], "surface O": [1.66]}, "height_over_the_clean_face's_outermost_heavy_atom_ang": 1.2, "binding_energy_eV": {"r²SCAN": null, "HSE06": null, "PBEsol": null}}, {"line": "F 1s", "atom": "F2", "which_is": "F, bonded to Al of the surface", "atoms_like_it_with_itself": 1, "bond_lengths_ang": {"surface Al": [1.67]}, "height_over_the_clean_face's_outermost_heavy_atom_ang": -0.2, "binding_energy_eV": {"r²SCAN": 689.69, "HSE06": 689.63, "PBEsol": 689.62}, "shifts": [{"from": "free MoF6's F bonded to Mo", "eV": {"r²SCAN": -3.46, "HSE06": -3.58, "PBEsol": -3.47}, "initial-state_part_in_r²SCAN_eV": -3.82, "final-state_part_in_r²SCAN_eV": 0.36}], "in_r²SCAN": {"bader_charge_without_and_with_the_hole_e": [-0.86, 0.0], "species'_gain_of_bader_electrons_with_the_hole": 0.12, "correction_for_the_hole's_images_already_included_eV": 2.92}}, {"line": "F 1s", "atom": "F3", "which_is": "F in F5Mo, bonded to Mo", "atoms_like_it_with_itself": 1, "bond_lengths_ang": {"Mo": [2.11]}, "hydrogen_bonds": ["accepted from O, 1.66 Å from the H", "accepted from O, 1.57 Å from the H"], "height_over_the_clean_face's_outermost_heavy_atom_ang": 0.2, "binding_energy_eV": {"r²SCAN": 689.74, "HSE06": 689.69, "PBEsol": 689.72}, "shifts": [{"from": "free MoF6's F bonded to Mo", "eV": {"r²SCAN": -3.41, "HSE06": -3.52, "PBEsol": -3.38}, "initial-state_part_in_r²SCAN_eV": -3.01, "final-state_part_in_r²SCAN_eV": -0.4}], "in_r²SCAN": {"bader_charge_without_and_with_the_hole_e": [-0.77, -0.02], "species'_gain_of_bader_electrons_with_the_hole": 0.25, "correction_for_the_hole's_images_already_included_eV": 3.05}}, {"line": "F 1s", "atom": "F4", "which_is": "F in F5Mo, bonded to Mo", "atoms_like_it_with_itself": 4, "bond_lengths_ang": {"Mo": [1.87]}, "height_over_the_clean_face's_outermost_heavy_atom_ang": -0.3, "binding_energy_eV": {"r²SCAN": 690.53, "HSE06": 690.53, "PBEsol": 690.45}, "shifts": [{"from": "free MoF6's F bonded to Mo", "eV": {"r²SCAN": -2.61, "HSE06": -2.69, "PBEsol": -2.65}, "initial-state_part_in_r²SCAN_eV": -1.82, "final-state_part_in_r²SCAN_eV": -0.79}], "in_r²SCAN": {"bader_charge_without_and_with_the_hole_e": [-0.62, 0.03], "species'_gain_of_bader_electrons_with_the_hole": 0.18, "range_of_the_like_atoms'_initial-state_shifts_from_this_one_eV": [-0.03, 0.29], "correction_for_the_hole's_images_already_included_eV": 3.07}}, {"line": "Al 2p3/2", "atom": "Al5", "which_is": "surface Al bonded to 4 O, and to F of the species", "atoms_like_it_with_itself": 1, "bond_lengths_ang": {"O": [1.77, 1.84, 1.85, 2.22], "species F": [1.67]}, "height_over_the_clean_face's_outermost_heavy_atom_ang": -1.4, "binding_energy_eV": {"r²SCAN": 79.57, "HSE06": 79.56, "PBEsol": 79.29}, "shifts": [{"from": "the substrate's own line", "eV": {"r²SCAN": 0.37, "HSE06": 0.41, "PBEsol": 0.35}, "initial-state_part_in_r²SCAN_eV": -0.11, "final-state_part_in_r²SCAN_eV": 0.48}], "in_r²SCAN": {"bader_charge_without_and_with_the_hole_e": [2.5, 2.98], "correction_for_the_hole's_images_already_included_eV": 2.8}}, {"line": "O 1s", "atom": "O6", "which_is": "surface O bonded to Mo of the species", "atoms_like_it_with_itself": 1, "bond_lengths_ang": {"species Mo": [1.66]}, "height_over_the_clean_face's_outermost_heavy_atom_ang": 2.0, "rerun": "So r²SCAN and HSE06 were run again from r²SCAN's own ground state, which stops sooner, with less of that transfer, and those are the values here. Where a transfer is real, the first value may be the better one. PBEsol's correction for the images takes the new dipole too. At first r²SCAN gave 536.95 eV.", "doubt": "Its energy was slow to settle, probably as electrons drifted into a level that the hole pulls down. So every functional's value may include some or all of that transfer, and a measured line may be split, or lie higher. ", "binding_energy_eV": {"r²SCAN": 537.44, "HSE06": 537.63, "PBEsol": 537.32}, "shifts": [{"from": "the substrate's own line", "eV": {"r²SCAN": 1.41, "HSE06": 1.64, "PBEsol": 1.27}, "initial-state_part_in_r²SCAN_eV": 1.98, "final-state_part_in_r²SCAN_eV": -0.57}], "in_r²SCAN": {"bader_charge_without_and_with_the_hole_e": [-0.68, -0.43], "correction_for_the_hole's_images_already_included_eV": 3.13}}, {"line": "O 1s", "atom": "O7", "which_is": "surface O bonded to H and 2 Al", "atoms_like_it_with_itself": 1, "bond_lengths_ang": {"H": [1.0], "Al": [1.81, 1.84]}, "hydrogen_bonds": ["donated to F, 1.56 Å from the H", "accepted from O, 1.87 Å from the H"], "height_over_the_clean_face's_outermost_heavy_atom_ang": -2.4, "binding_energy_eV": {"r²SCAN": 538.61, "HSE06": 538.6, "PBEsol": 538.51}, "shifts": [{"from": "the substrate's own line", "eV": {"r²SCAN": 2.58, "HSE06": 2.61, "PBEsol": 2.47}, "initial-state_part_in_r²SCAN_eV": 2.06, "final-state_part_in_r²SCAN_eV": 0.52}], "in_r²SCAN": {"bader_charge_without_and_with_the_hole_e": [-1.56, -0.93], "correction_for_the_hole's_images_already_included_eV": 2.74}}, {"line": "O 1s", "atom": "O8", "which_is": "surface O bonded to 2 Al", "atoms_like_it_with_itself": 1, "bond_lengths_ang": {"Al": [1.7, 1.7]}, "height_over_the_clean_face's_outermost_heavy_atom_ang": -4.9, "binding_energy_eV": {"r²SCAN": 534.51, "HSE06": 534.45, "PBEsol": 534.57}, "shifts": [{"from": "the substrate's own line", "eV": {"r²SCAN": -1.52, "HSE06": -1.54, "PBEsol": -1.47}, "initial-state_part_in_r²SCAN_eV": -1.47, "final-state_part_in_r²SCAN_eV": -0.05}], "in_r²SCAN": {"bader_charge_without_and_with_the_hole_e": [-1.63, -0.9], "correction_for_the_hole's_images_already_included_eV": 2.58}}, {"line": "O 1s", "atom": "O9", "which_is": "surface O bonded to 2 Al", "atoms_like_it_with_itself": 1, "bond_lengths_ang": {"Al": [1.71, 1.74]}, "height_over_the_clean_face's_outermost_heavy_atom_ang": -2.2, "binding_energy_eV": {"r²SCAN": 535.47, "HSE06": 535.42, "PBEsol": 535.51}, "shifts": [{"from": "the substrate's own line", "eV": {"r²SCAN": -0.56, "HSE06": -0.57, "PBEsol": -0.53}, "initial-state_part_in_r²SCAN_eV": -0.6, "final-state_part_in_r²SCAN_eV": 0.04}], "in_r²SCAN": {"bader_charge_without_and_with_the_hole_e": [-1.62, -0.88], "correction_for_the_hole's_images_already_included_eV": 2.7}}], "agreement_of_the_functionals": {"shifts_whose_sign_they_agree_on": 8, "shifts_whose_sign_they_disagree_on": 0, "their_mean_span": "0.12 eV, or 6% of the shifts' mean size"}, "clean_face's_top_atoms'_binding_energies_in_r²SCAN_eV": ["O bonded to H and 2 Al, 1.3 Å deep: 537.32", "O bonded to H and 2 Al, 2.4 Å deep: 537.54", "Al bonded to 5 O, 1.4 Å deep: 79.40", "Al bonded to 5 O, 3.2 Å deep: 79.84", "O bonded to H and Al, 0.0 Å deep: 536.31", "O bonded to H and Al, 0.5 Å deep: 537.19", "O bonded to H and 3 Al, 2.9 Å deep: 537.35", "Al bonded to 6 O, 2.8 Å deep: 79.67", "O bonded to 3 Al, 2.8 Å deep: 535.97", "O bonded to 3 Al, 2.8 Å deep: 536.76", "Al bonded to 4 O, 3.0 Å deep: 79.31", "O bonded to 2 Al, 2.5 Å deep: 535.84"], "structure": {"about": "In Å, with z along the outward normal. The atoms with lines are numbered, and the rest of the species and the slab's nearest atoms follow.", "cell_ang": [[10.363, 0.0, 0.0], [-0.074, 10.699, 0.0], [0.0, 0.0, 24.0]], "atoms": ["Mo1 0.00 0.00 0.00", "F2 -4.10 -0.23 -1.41", "F3 1.82 0.31 -1.02", "F4 -0.44 -1.02 -1.51", "Al5 -5.25 -0.30 -2.62", "O6 -1.42 -0.18 0.84", "O7 -11.54 1.02 -3.58", "O8 -7.13 -2.40 -6.04", "O9 -10.59 -3.71 -3.39", "F 0.76 1.30 1.07", "F 0.94 -1.41 0.72", "F -0.56 1.45 -1.15", "H -11.28 1.05 -2.62", "H 2.44 1.74 -1.14", "H -7.50 -0.83 -1.62", "Al -8.34 -3.33 -6.78", "Al -6.26 -0.98 -6.42", "Al -11.45 -5.13 -3.79", "Al -9.32 -2.75 -4.09", "O -5.71 1.34 -3.10", "Al -12.10 2.64 -4.15", "Al -10.79 -0.27 -4.66", "O -6.73 -1.23 -2.08", "O -4.95 -1.88 -3.56", "H -2.97 0.47 -3.65", "O -3.72 0.15 -4.17", "O 2.91 2.62 -1.28", "O -7.73 -3.49 -3.70", "O -11.54 -4.96 -5.58", "O -9.85 -2.92 -5.85", "Al -6.29 -2.82 -2.86", "O -9.83 0.75 -5.71", "Al -11.71 -3.08 -5.81", "O -7.94 -5.06 -6.26", "O -4.52 -1.41 -6.26", "O -8.32 -3.05 -8.50"]}, "run_times": ["the ground state of a slab in VASP, in PBEsol and then r²SCAN and then HSE06, with its answer to a field (118 atoms): 903 s on 16 vCPUs (AMD EPYC).", "a core hole of a slab in VASP, in PBEsol and then r²SCAN and then HSE06, 9 runs (118 atoms): 478 to 1,141 s each on 16 vCPUs (AMD EPYC, Intel Xeon).", "a core hole of a slab in VASP, in r²SCAN and then HSE06, 2 runs (118 atoms): 897 to 1,342 s each on 16 vCPUs (AMD EPYC)."]}